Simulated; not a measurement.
{"material": "amorphous Nb₂O₅", "defect": "electrons trapped by the film itself, singly and as a closed-shell pair", "method": "These results are calculated by density functional theory, in the hybrid HSE06 unless a key names another functional. The film is modelled by 6 periodic cells, with no surface, which were chosen from 8 for a low energy and a wide gap. First the learned potential PET-MAD-S 1.6 quenched them from the melt at about 60 K/ps, with springs to keep hot anions from pairing. r²SCAN then aged each by keeping whichever of over 100 local disturbances lowered it, and r²SCAN+rVV10 relaxed it to zero stress. Plain r²SCAN then relaxed its atoms once more. Each site is one cell, with the deepest trap that was found in it at each charge. A pair can lie elsewhere than a single carrier, or switch several bonds, so U needn't be one trap's. Our plane-wave PAW DFT code relaxed each charge at fixed volume and spin, first in r²SCAN (500 eV) from distorted starts and from the neighbouring charges' structures, and then in HSE06 (450 eV) from the best of those, at Γ. Spin–orbit coupling and zero-point motion are left out. Charged cells have Kumagai and Oba's correction, and vertical levels that of Gake et al., both in our own code, with the film's dielectric constants from perturbation theory in r²SCAN, at Γ in one to three of its cells.", "known_error": "In our tests, mostly on vacancies, H and main-group guests in oxides and nitrides, a site's thermodynamic level in HSE06 moved by 0.05 eV in VASP at the same structures (root mean square), by 0.2 in a cell four times as large, and by 0.2 with 60% more starts, which moved a mean of six sites by 0.1. Most hardly moved, and a few by 1 eV or more. Those starts moved HSE06's vertical levels by 0.4 eV, and formation energies in both HSE06 and r²SCAN by 0.2, apart from two sites in Si₃N₄. Where we compared them, HSE06's gaps of such cells lay from about 1.5 eV under measured ones (SiO₂ and AlN) to about 1 over (Nb₂O₅), so whether a level near an edge is in a real film's gap isn't settled.", "check_against_measurements": "In HSE06, eleven vertical levels in amorphous oxides were 0.9 eV from measured absorption, photoemission and detrapping energies (root mean square), which misses our bar of 0.6, though an absorption also has the attraction that these leave out. The error in a change was 1.2 eV, against 2.1 for predicting none. HSE06's thermodynamic levels in two silicate glasses failed against redox potentials in melts: under 80% of pairs were in order, and changes were worse than predicting none. A melt compensates each charge and these cells don't, and the errors follow the defect's charge, by about 1 eV for each unit.", "warnings": ["Some of these results are doubtful; see the notes after them."], "definitions": "A level is the Fermi level at which two relaxed charges are equal in energy, whatever barrier lies between them. A vertical level keeps the atoms of its first charge, and has no attraction between electron and hole. Each method's edges are its own highest filled and lowest empty levels of the same cell with nothing added. They can be tail states, and they and the film's own traps can lie on the miscoordinated atoms that a fast quench leaves. U is the level at which a charge gains an electron less that at which it loses one. A carrier counts as spread if under about half of it lies in a sphere of 15 atoms' volume. So small a cell can't hold a shallow, hydrogen-like state. A state with no unpaired electron is spin-restricted. Each method has its own state of each charge, which is the lowest that it found, except that one with a spread carrier has to be 0.7 eV lower to count. Charges that weren't tried can be lower, as the film itself can trap further carriers. A bond is any contact within 0.45 Å of the covalent radii's sum that no third atom bridges at over 80°. An atom's spin or share is that in its Voronoi cell.", "charges_tried": ["0", "−1", "−2"], "site": "3 of 6", "the_host_cells_atoms_by_number_of_bonds_in_r2scan": {"Nb": {"5": 15, "6": 15}, "O": {"1": 1, "2": 58, "3": 16}}, "structure_before_relaxing_made_from_the_r2scan_host": {"lattice_angstrom": [[11.75, 0.633, -0.668], [0.645, 11.845, -0.125], [-0.666, -0.126, 11.288]], "positions_angstrom": {"Nb1": [1.03, 0.92, 2.02], "Nb2": [6.25, 6.37, 5.54], "Nb3": [9.47, 6.59, 7.51], "Nb4": [0.09, 5.66, 10.86], "Nb5": [8.67, 11.7, 2.58], "Nb6": [3.38, 1.25, 7.48], "Nb7": [7.67, 9.99, 5.07], "Nb8": [6.0, 10.78, 8.37], "Nb9": [1.45, 8.86, 9.73], "Nb10": [4.15, 7.57, 7.63], "Nb11": [0.58, 3.43, 3.97], "Nb12": [4.41, 10.89, 3.3], "Nb13": [10.33, 3.9, 0.17], "Nb14": [7.87, 1.0, 9.8], "Nb15": [3.02, 8.23, 1.45], "Nb16": [5.35, 5.57, 0.38], "Nb17": [8.55, 8.78, 1.17], "Nb18": [7.04, 7.08, 9.2], "Nb19": [11.42, 10.81, 0.43], "Nb20": [7.35, 1.25, 6.17], "Nb21": [3.65, 2.7, 1.83], "Nb22": [4.13, 3.24, 5.2], "Nb23": [2.99, 4.23, 8.83], "Nb24": [11.64, 7.61, 2.38], "Nb25": [9.48, 4.25, 5.51], "Nb26": [8.15, 5.89, 2.36], "Nb27": [5.71, 0.15, 0.56], "Nb28": [2.42, 10.56, 6.39], "Nb29": [11.21, 9.23, 5.81], "Nb30": [0.96, 0.78, 9.57], "O31": [3.59, 1.39, 5.61], "O32": [8.13, 5.75, 6.13], "O33": [9.82, 11.8, 10.52], "O34": [11.18, 2.21, 0.68], "O35": [1.4, 8.02, 2.43], "O36": [2.39, 2.18, 9.06], "O37": [2.99, 0.69, 2.69], "O38": [10.12, 4.75, 7.2], "O39": [0.55, 10.19, 6.32], "O40": [8.37, 9.8, 3.23], "O41": [4.38, 6.92, 1.26], "O42": [5.96, 10.76, 4.26], "O43": [0.61, 1.54, 3.81], "O44": [8.98, 5.08, 0.81], "O45": [5.41, 10.92, 1.61], "O46": [3.13, 9.54, 0.25], "O47": [1.53, 0.48, 7.44], "O48": [7.92, 1.45, 7.94], "O49": [4.5, 1.59, 0.55], "O50": [10.93, 4.51, 10.37], "O51": [11.27, 4.06, 4.86], "O52": [7.1, 8.36, 5.47], "O53": [9.52, 9.92, 5.86], "O54": [7.16, 11.25, 6.5], "O55": [5.01, 0.95, 8.31], "O56": [6.58, 4.9, 1.52], "O57": [6.75, 6.25, 3.79], "O58": [10.7, 7.01, 9.0], "O59": [3.63, 3.28, 7.21], "O60": [3.09, 8.11, 9.21], "O61": [2.89, 8.8, 6.75], "O62": [5.62, 6.55, 10.44], "O63": [-0.64, 1.27, 9.3], "O64": [8.01, 10.63, 0.9], "O65": [1.81, 2.95, 2.11], "O66": [8.24, 7.96, 7.9], "O67": [11.47, 8.71, 4.04], "O68": [10.56, 7.38, 6.26], "O69": [1.22, 10.91, 1.94], "O70": [9.6, 7.29, 2.31], "O71": [5.97, 2.27, 5.8], "O72": [6.38, 1.14, 10.79], "O73": [8.73, 2.6, 5.62], "O74": [1.8, 1.0, 0.18], "O75": [5.57, 8.88, 8.31], "O76": [5.22, 10.97, 10.11], "O77": [4.25, 11.04, 7.22], "O78": [11.06, 4.28, 2.01], "O79": [1.36, 7.1, 11.11], "O80": [8.55, 2.7, 10.36], "O81": [10.53, 9.32, 1.21], "O82": [6.77, 1.03, 2.1], "O83": [4.68, 2.9, 3.36], "O84": [1.67, 10.66, 9.24], "O85": [4.66, 7.4, 5.75], "O86": [0.39, 8.4, 8.26], "O87": [2.94, 10.87, 4.67], "O88": [5.23, 4.76, 5.5], "O89": [3.89, 9.15, 2.89], "O90": [11.77, 6.78, 0.6], "O91": [7.25, 7.58, 1.66], "O92": [7.82, 8.21, 10.68], "O93": [10.33, 11.96, 1.94], "O94": [0.59, 5.56, 3.88], "O95": [3.26, 5.87, 7.88], "O96": [4.34, 4.32, 10.01], "O97": [5.9, 6.48, 7.7], "O98": [8.22, 5.74, 9.12], "O99": [8.58, 12.06, 4.48], "O100": [3.9, 4.32, 1.0], "O101": [2.45, 3.8, 4.68], "O102": [8.96, 4.92, 3.73], "O103": [1.45, 4.71, 9.76], "O104": [7.69, 11.03, 9.02], "O105": [-0.15, 9.23, 11.01]}}, "gap_in_hse06_ev": 4.45, "gap_in_r2scan_ev": 3.34, "levels": [{"charges": "0/−1", "above_valence_edge_in_hse06_ev": 4.13, "below_conduction_edge_in_hse06_ev": 0.32, "above_valence_edge_in_r2scan_ev": 3.28}, {"charges": "−1/−2", "above_valence_edge_in_hse06_ev": 4.18, "below_conduction_edge_in_hse06_ev": 0.27, "above_valence_edge_in_r2scan_ev": 3.47}, {"charges": "0/−2", "above_valence_edge_in_hse06_ev": 4.15, "below_conduction_edge_in_hse06_ev": 0.29, "above_valence_edge_in_r2scan_ev": 3.37}], "vertical_levels": [{"from_charge": "−1", "to_charge": "0", "above_valence_edge_in_hse06_ev": 3.28, "below_conduction_edge_in_hse06_ev": 1.17}, {"from_charge": "−2", "to_charge": "−1", "above_valence_edge_in_hse06_ev": 3.19, "below_conduction_edge_in_hse06_ev": 1.25}], "u_by_charge_in_hse06_ev": {"−1": 0.05}, "states_in_hse06": [{"charge": "0", "unpaired_electrons": 0, "lowest_of_the_charges_tried_at_fermi_levels": "below 4.13 eV", "unpaired_electrons_tried_in_either_method": [0], "starts": {"HSE06": 1, "r²SCAN": 1}, "largest_force_ev_per_angstrom": 0.017}, {"charge": "−1", "unpaired_electrons": 1, "carriers": "bound", "lowest_of_the_charges_tried_at_fermi_levels": "above 4.13 eV and below 4.18 eV", "correction_included_in_hse06_ev": 0.03, "atoms_with_most_spin": [{"atom": "Nb7", "spin": 0.66, "bonds": "O at 1.78, O at 2.04, O at 2.05, O at 2.09, O at 2.10, O at 2.36 Å"}], "other_minima": [{"uncorrected_energy_over_this_in_hse06_ev": 0.1, "unpaired_electrons": 1}], "unpaired_electrons_tried_in_either_method": [1], "starts": {"HSE06": 7, "r²SCAN": 7}, "largest_force_ev_per_angstrom": 0.02}, {"charge": "−2", "unpaired_electrons": 0, "carriers": "bound", "lowest_of_the_charges_tried_at_fermi_levels": "above 4.18 eV", "correction_included_in_hse06_ev": 0.1, "trapped_pairs": [{"what": "a pair of electrons", "mainly_on": [{"atom": "Nb1", "share": 0.3, "bonds": "O at 1.97, O at 2.01, O at 2.04, O at 2.04, O at 2.06, O at 2.08 Å"}, {"atom": "Nb21", "share": 0.26, "bonds": "O at 1.90, O at 1.92, O at 1.93, O at 1.93, O at 2.16 Å"}]}], "other_minima": [{"uncorrected_energy_over_this_in_hse06_ev": 0.45, "unpaired_electrons": 0}, {"uncorrected_energy_over_this_in_hse06_ev": 0.43, "unpaired_electrons": 0, "carriers": "some spread over the cell"}, {"uncorrected_energy_over_this_in_hse06_ev": 0.45, "unpaired_electrons": 0}], "unpaired_electrons_tried_in_either_method": [0], "starts": {"HSE06": 6, "r²SCAN": 17}, "largest_force_ev_per_angstrom": 0.024, "relaxed_positions_of_atoms_that_moved_over_0.15_angstrom": {"Nb1": [1.27, 1.1, 1.95], "Nb12": [4.46, 10.73, 3.27], "Nb16": [5.29, 5.41, 0.47], "Nb18": [7.02, 6.94, 9.3], "Nb21": [3.59, 2.46, 1.88], "Nb30": [0.87, 0.78, 9.44], "O37": [3.06, 0.57, 2.77], "O49": [4.43, 1.42, 0.49], "O56": [6.55, 4.93, 1.67], "O62": [5.68, 6.39, 10.53], "O63": [-0.72, 1.28, 9.12], "O65": [1.8, 3.1, 2.18], "O74": [1.67, 0.96, 0.02], "O83": [4.57, 2.77, 3.47], "O100": [4.03, 4.12, 0.98]}}], "notes_on_the_results": {"warnings": ["A later check found that this learned potential's quench tends to leave Nb₂O₅ too open. We haven't tested how that affects the defects."]}}